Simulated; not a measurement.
{"formula": "GaN", "space_group": "P6_3mc", "property": "a first look at the mean thermal expansion and, from orthorhombic up, each axis's", "method": {"name": "quasi-harmonic phonons in a learned potential, starting from the crystal as relaxed in r²SCAN", "program": "the learned potential PET-OMAD", "settings": {"potential": "PET-OMAD"}, "run_in": "PET-OMAD", "by_quantity": ["bulk modulus: PET-OMAD, Reuss's bound at 300 K, on a structure that the potential relaxed and DFT didn't", "Grüneisen parameter: PET-OMAD, quasi-harmonic to first order, on a structure that the potential relaxed and DFT didn't, at 300 K", "heat capacity: PET-OMAD, quasi-harmonic to first order, at constant pressure, on a structure that the potential relaxed and DFT didn't, at 300 K", "linear thermal expansion: PET-OMAD, quasi-harmonic to first order, on a structure that the potential relaxed and DFT didn't, at 300 K; a mean over directions", "mean linear thermal expansion: PET-OMAD, quasi-harmonic to first order, on a structure that the potential relaxed and DFT didn't; a mean over directions"], "in_general": "The potential, not DFT, relaxes the crystal, whose phonons are calculated with it pulled and pushed. Grüneisen's relation gives the expansion, at the volume of 0 K. A potential's phonons can change erratically with strain. Which axis expands most is often wrong. The potential gives the forces and stresses. Our own scripts relax the crystal and take its compliance and force constants by finite differences, phonopy interpolates those, and the scripts sum over the modes.", "caveats": ["In our test PET-OMAD ranked the axes rightly for only 11 of 22 crystals. It leaves out electrons, spins, defects, melting and other changes of phase, and any anharmonicity beyond the modes' shift with strain.", "This first-order formula was chosen here over the full quasi-harmonic one because it matched measured expansions better, and this crystal may have been among those compared."]}, "caution": "Some of these results are doubtful; see the notes after them.", "structure": {"cell": {"a": 3.183, "c": 5.183}, "sites": [["Ga", "2b", "1/3", "2/3", 0], ["N", "2b", "1/3", "2/3", 0.3769]], "relaxed_in": "r²SCAN", "starting_structure": "a calculated one from the Materials Project"}, "values": {"mean_linear_thermal_expansion_at_300_K_by_a_learned_potential_in_10⁻⁶/K": 4.6, "mean_linear_thermal_expansion_from_300_to_1000_K_by_a_learned_potential_in_10⁻⁶/K": 6.4, "mean_Grüneisen_parameter_at_300_K_by_a_learned_potential": 0.93, "thermal_pressure_coefficient_at_300_K_by_a_learned_potential_in_MPa/K": 2.42, "Reuss_bulk_modulus_at_300_K_by_a_learned_potential_in_GPa": "172.5 (and 180.4 at 0 K without vibrations)", "heat_capacity_at_constant_pressure_at_300_K_by_a_learned_potential_in_J/(K·mol_of_atoms)": 18.1, "thermal_expansion_along_a_at_300_K_by_a_learned_potential_in_10⁻⁶/K": 4.2, "thermal_expansion_along_b_at_300_K_by_a_learned_potential_in_10⁻⁶/K": 4.2, "thermal_expansion_along_c_at_300_K_by_a_learned_potential_in_10⁻⁶/K": 5.4}, "notes_on_the_results": {"notes": ["Thermal expansion, quasi-harmonic to first order, in the learned potential PET-OMAD, which learned PBEsol. The potential itself relaxed the crystal, to 11.38 Å³ per atom, and every value here is for that structure, which DFT didn't relax. The phonons are on a dense mesh, with the crystal pulled and pushed a little. The axes are those of its cell in P6_3mc, with a = 3.18 and c = 5.19 Å. The values along them are very unsure: the length of our pulls alone can part two equivalent directions by 10 × 10⁻⁶/K, as it did when hcp Zr was treated as orthorhombic. In our test PET-OMAD ranked the axes rightly for only 11 of 22 crystals. It leaves out electrons, spins, defects, melting and other changes of phase, and any anharmonicity beyond the modes' shift with strain.", "At 300 K the mean linear coefficient is 4.6 × 10⁻⁶/K: 4.2 across c and 5.4 along c. The mean coefficient is 0.9 at 100 K, 3.0 at 200 K, 5.6 at 400 K, 6.1 at 500 K, 6.7 at 700 K, 7.0 at 1000 K and 7.2 at 1300 K, and averages 6.4 from 300 to 1000 K. The modes and the stiffness are kept as at 0 K, so a real crystal's coefficient usually rises further when hot.", "At 300 K the coefficient is the mean Grüneisen parameter, 0.93, times the heat capacity, 2.61 J/(K cm³), over three times the bulk modulus, 174.0 GPa by Reuss's bound, all at the volume that zero-point motion gives at 0 K. The first two multiply to the thermal pressure coefficient, by which the pressure rises at fixed volume: 2.42 MPa/K.", "The lower half of the modes, at 200 cm⁻¹ on average and with 93% of their kinetic energy on Ga, have a Grüneisen parameter of 0.57, and add 1.8 × 10⁻⁶/K to the mean coefficient. For the upper half (598 cm⁻¹, 93% on N) those are 1.55 and 2.8.", "If the cell were held, the thermal pressure would grow by 2.32 across c and 2.62 along c, in MPa/K. The compliances that turn that into strain, at the volume of 0 K, are S₁₁ + S₁₂ = 2.49, S₁₃ = −0.58 and S₃₃ = 3.09 per TPa.", "Zero-point motion changes the static crystal's volume by +0.78%, and warming to 300 K by a further +0.18%. That takes the bulk modulus from the static crystal's 180.4 GPa to 172.5. The heat capacity at 300 K is 18.0 J/(K·mol of atoms) at constant volume, and 18.1 at constant pressure."], "on_the_method": {"caveats": ["The phonons are on a dense mesh, with the crystal pulled and pushed a little. The axes are those of its cell in P6_3mc, with a = 3.18 and c = 5.19 Å. The values along them are very unsure: the length of our pulls alone can part two equivalent directions by 10 × 10⁻⁶/K, as it did when hcp Zr was treated as orthorhombic."]}}, "run_times": {"this_calculation": ["The learned potential PET-OMAD, relaxation (4 atoms): 11 s on 4 vCPUs (AMD EPYC).", "The learned potential PET-OMAD, relaxation, and quasi-harmonic phonons in supercells (4-atom unit cell): 58 s on 4 vCPUs (AMD EPYC).", "Together these used 4.6 vCPU-minutes."]}}